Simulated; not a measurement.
{"formula": "AuCrI4", "space_group": "C2/c", "property": "Mössbauer parameters", "of": {"nucleus": "197Au"}, "method": {"name": "r²SCAN+rVV10", "program": "dft", "known_error": "Those of linear gold(I) were 11 to 38% too small, and those of square-planar gold(III) up to 1.9 mm/s off, most of all where the measured one is near zero. These runs use the DFT code's usual PAW data, as the ground state did."}, "notes": ["The hyperfine field rests on the calculated magnetic order, leaves out its orbital and dipolar parts, which can be as large, and isn't given as a value. It has hardly been tested at this nucleus, and may be several times off.", "Spin–orbit coupling is left out, which can move the gradients at and beside Au and I. In our tests it moved some heavy elements' by next to nothing, and Bi's in Bi₂Se₃ by over half.", "The gradients are those of the magnetic state, whose order, uneven filling of the orbitals or slight distortion can give a site a gradient or an asymmetry that the structure's symmetry forbids.", "The remaining notes are on the crystal's structure and ground state.", "In our tests on five chlorides and bromides, the gap in r²SCAN with a U was up to 1.5 eV too narrow.", "With spin–orbit coupling a gap in r²SCAN+U+rVV10 is usually too narrow, so it needn't be nearer the real one than the gap without.", "r²SCAN+U+rVV10 can choose the wrong magnetic order, or give one to a crystal that really has none."], "caution": "The crystal's structure or ground state is in some doubt; see the notes after the results.", "values": {"sites": {"Au": {"isomer_shift_mm_per_s": null, "quadrupole_splitting_mm_per_s": -4.09, "Vzz_1e21_V_per_m2": -38.6, "asymmetry": 0.05, "Vzz_axis": "towards a neighbouring I", "contact_hyperfine_field_T": null}}}, "structure": {"cell": {"a": 7.037, "b": 19.799, "c": 6.894, "beta": 97.81}, "sites": [["Au", "4e", 0, 0.1556, 0.25], ["Cr", "4e", 0, 0.5514, 0.25], ["I", "8f", 0.2232, 0.4537, 0.4565], ["I", "8f", 0.2193, 0.3472, 0.9517]], "relaxed_in": "r²SCAN+U+rVV10 (U = 1 eV on Cr)", "starting_structure": "a calculated one from the Alexandria database"}, "ground_state": {"method": "r²SCAN+U+rVV10", "program": "dft", "energy_above_hull_meV_per_atom": 92, "magnetic_order": "ferromagnetic", "kind_of_order_is_decided_in_this_method": false}, "notes_on_the_results": {"notes": ["The parameters are for atoms at rest. Velocities are for the γ ray of 77.3 keV. They are calculated without the U, on the structure and in the magnetic order that r²SCAN+U+rVV10 gave. The splitting has the sign of eQVzz, for the ground level's tabulated quadrupole moment Q of +547 mb (Stone, IAEA, INDC(NDS)-0833, 2021).", "At Au the isomer shift comes out as +0.89 mm/s.", "At Au the calculation gives a contact hyperfine field of +14.8 T, counted as positive along the crystal's net spin moment.", "By Löwdin's projections in the DFT code, Au's d orbitals hold 9.78 electrons, and dxy + dx²−y² − (dxz + dyz)/2 − dz² is +0.17, with z along the axis of Vzz. These counts move charge from anions to cations, so they compare only between sites with like neighbours, and to about 0.03 electron. A positive imbalance makes Vzz more positive, but uneven p orbitals, which aren't counted, often outweigh it.", "The isomer shift is against a source in Pt, from the density at the nucleus by a straight line that is fitted to the measured shifts of 12 sites. It misses those by nearly a fifth of their range, so the shift isn't given as a value.", "The remaining notes are on the crystal's structure and ground state.", "The magnetic order is undecided, since the lowest states are too close to rank with confidence.", "The gap depends on the order: in r²SCAN+U+rVV10 and on the same k-points, another state, with opposed spins and no net moment, has a gap that is 0.10 eV wider."]}, "run_times": {"this_property": ["r²SCAN+rVV10 single point with electric field gradients (12 atoms, 108 k-points, spin-polarised): 52 s on 16 vCPUs (Intel Xeon).", "r²SCAN+rVV10 single point (12 atoms, 24 k-points, spin-polarised): 31 s on 4 vCPUs (Intel Xeon).", "r²SCAN+rVV10 single point (12 atoms, 108 k-points, spin-polarised): 28 s on 16 vCPUs (Intel Xeon).", "r²SCAN+rVV10 single point (12 atoms, 108 k-points, spin-polarised): 79 s on 16 vCPUs (Intel Xeon).", "Together these used 44 vCPU-minutes."]}}